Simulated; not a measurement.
{"formula": "Sr3AuGa3Ge2", "space_group": "P-62m", "property": "orbital make-up of the electronic states", "method": {"name": "r²SCAN, with Löwdin's projections of the states", "program": "our DFT code", "known_error": "In our tests on 61 crystals, our DFT code and VASP agreed within 0.05 eV on a centre and 1 point on a share nine times in ten, but another choice of orbitals often changes a share by 10 to 60% of itself, and typically moves a centre by 0.1 eV, or by 0.3 for an early metal's d and 0.7 for a metal's p."}, "notes": ["Our DFT code projects the states on free atoms' orbitals, made orthogonal by Löwdin's method, and our own script averages over energy, so counts and shares are approximate.", "A shell's centre is the mean energy of the middle 80% of its filled states, over all its element's atoms, and its marks are the means around their 10% and 90% points. Its count includes its share of the bonds, so a formally empty shell has one too.", "Energies are from the Fermi level, and states are counted down to −12 eV, or −17 for Ga 4s, Ga 4p, Ge 4s and Ge 4p. A shell may have gaps between its marks, so its centre is a mean and needn't be a level. Weight in a distant band can pull a mark far out, and the centre too.", "Densities of states are of both spins, and are converged to about 5%, except beside narrow peaks and in dips. Those at the Fermi level are averaged over about 0.1 eV, so beside a steep edge they take in its tail.", "The rest of the states lies in shells that aren't named, such as most elements' outer s, or in no orbital, as between the atoms. Most metals' empty p shells aren't projected on, so their neighbours' counts and shares take in part of that weight.", "The empty d shell of Sr is projected on for the shares, and not for the counts.", "The d shell of Sr is wide enough to take in part of the neighbours' states, so its weight at the Fermi level can be too high.", "These states are calculated without spin–orbit coupling, which would split Au 5d."], "values": {"filled_shells": {"Au 5d": {"electrons_per_atom": 9.6, "centre_eV": -4.82, "lower_mark_eV": -5.8, "upper_mark_eV": -4.0}, "Ga 4s": {"electrons_per_atom": 1.4, "centre_eV": -5.92, "lower_mark_eV": -8.9, "upper_mark_eV": -1.9}, "Ga 4p": {"electrons_per_atom": 2.3, "centre_eV": -2.73, "lower_mark_eV": -7.5, "upper_mark_eV": -0.5}, "Ge 4s": {"electrons_per_atom": 1.6, "centre_eV": -7.97, "lower_mark_eV": -9.2, "upper_mark_eV": -4.2}, "Ge 4p": {"electrons_per_atom": 3.4, "centre_eV": -1.75, "lower_mark_eV": -4.7, "upper_mark_eV": -0.6}}, "states_at_the_fermi_level_per_eV_per_atom": 0.21, "mean_states_per_eV_per_atom_in_ranges_from_the_fermi_level": {"−1.5 to 0 eV": 0.55, "−0.3 to 0 eV": 0.28, "0 to 0.3 eV": 0.17, "0 to 1.5 eV": 0.32}, "shares_at_the_fermi_level_percent": {"Ga 4p": 29, "Sr 4d": 26, "Ge 4p": 25, "Ga 4s": 10, "Au 5d": 3, "Ge 4s": 2, "the rest": 5}, "states_at_the_fermi_level_per_eV_per_atom_of_its_element": {"Sr 4d": 0.16, "Au 5d": 0.06, "Ga 4s": 0.063, "Ga 4p": 0.18, "Ge 4s": 0.022, "Ge 4p": 0.24}}, "structure": {"cell": {"a": 7.328, "c": 4.553}, "sites": [["Sr", "3f", 0.4217, 0, 0], ["Au", "1a", 0, 0, 0], ["Ga", "3g", 0.7643, 0, 0.5], ["Ge", "2d", "1/3", "2/3", 0.5]], "relaxed_in": "r²SCAN", "starting_structure": "a calculated one from the Alexandria database"}, "ground_state": {"method": "r²SCAN", "program": "our DFT code", "energy_above_hull_meV_per_atom": 114, "magnetic_order": "none"}, "notes_on_the_results": {"notes": ["Within 1.5 eV of the Fermi level the density of states, per eV and atom and averaged over about 0.1 eV, is highest (1.00) at −1.00 eV. It stays above half of that from −1.28 to −0.43 eV. Within 1.5 eV of the Fermi level it is lowest (0.14) at +0.35 eV."]}, "run_times": {"this_property": ["Our DFT code, r²SCAN single point with density of states, 2 runs (9 atoms, 288 k-points, 1,815-point k-mesh for the density of states): 23 to 31 s each on 16 vCPUs (AMD EPYC).", "Of these, the runs added for the analysis of the shells (methods run: r²SCAN) used 8.3 vCPU-minutes.", "Of these, the runs added for the analysis of the Fermi level (methods run: r²SCAN) used 6.1 vCPU-minutes.", "A calculation may also rest on runs that weren't added for it."]}}